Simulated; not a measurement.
{"series": "Exchange of OMe in M(OMe)3 with HF, in the gas", "what_changes": "the central atom, M", "about": "These values are gathered from the members' own records, and the series may have further members that aren't given here. A pair of members is compared in the methods that have both. The methods disagree on it if two put it in opposite orders, each by more than any stated margin, and it's otherwise too close to tell if one is within that margin. Signs are counted likewise. A percentage is null where the mean size is within the margin. Agreement between methods doesn't show that they're right.", "quantities": [{"quantity": "the reaction's enthalpy at 298 K, in kJ/mol", "methods_and_checks": ["Single points, in Gaussian bases, on PBE0-D3(BJ) structures, with shared vibrational and spin–orbit terms. CCSD(T) is in a triple-zeta basis, with MP2's correction to quadruple zeta. A member may never have been made. The check that follows covers only the members that are marked as within it. On 30 measured exchange enthalpies (nearly all the mean, per ligand, of replacing all of a centre's halides, methyls or hydrides with HF or water), ωB97M-V is off by a mean of 5 kJ/mol (11%), and passes the marks that were set beforehand."], "members": [{"member": "B(OMe)3", "ωB97M-V": -11.7, "PBE0-D3(BJ)": -11.9, "r²SCAN-D4": -14.3, "ωB97M(2)": -10.0, "CCSD(T)": -8.9}, {"member": "Al(OMe)3", "ωB97M-V": -46.6, "PBE0-D3(BJ)": -45.4, "r²SCAN-D4": -48.3, "ωB97M(2)": -46.5, "CCSD(T)": -46.8}, {"member": "Ga(OMe)3", "ωB97M-V": -28.4, "PBE0-D3(BJ)": -27.8, "r²SCAN-D4": -30.2, "ωB97M(2)": -26.2, "CCSD(T)": -21.2}, {"member": "In(OMe)3", "ωB97M-V": -38.1, "PBE0-D3(BJ)": -35.8, "r²SCAN-D4": -39.4, "ωB97M(2)": -35.2, "CCSD(T)": -29.6}], "agreement": {"margin": 4.0, "all methods": {"on_each_member's_sign": {"agree": 4, "disagree": 0}, "on_each_pair's_order": {"agree": 6, "disagree": 0}}, "PBE0-D3(BJ) against ωB97M-V": {"on_each_member's_sign": {"agree": 4, "disagree": 0}, "on_each_pair's_order": {"agree": 6, "disagree": 0}, "mean_difference": 0.975, "mean_absolute_difference_as_percent_of_the_mean_size": 3.4, "mean_absolute_difference_in_changes_between_members_as_percent_of_their_mean_size": 7.1}, "r²SCAN-D4 against ωB97M-V": {"on_each_member's_sign": {"agree": 4, "disagree": 0}, "on_each_pair's_order": {"agree": 6, "disagree": 0}, "mean_difference": -1.85, "mean_absolute_difference_as_percent_of_the_mean_size": 5.9, "mean_absolute_difference_in_changes_between_members_as_percent_of_their_mean_size": 3.5}, "ωB97M(2) against ωB97M-V": {"on_each_member's_sign": {"agree": 4, "disagree": 0}, "on_each_pair's_order": {"agree": 6, "disagree": 0}, "mean_difference": 1.72, "mean_absolute_difference_as_percent_of_the_mean_size": 5.5, "mean_absolute_difference_in_changes_between_members_as_percent_of_their_mean_size": 7.8}, "CCSD(T) against ωB97M-V": {"on_each_member's_sign": {"agree": 4, "disagree": 0}, "on_each_pair's_order": {"agree": 6, "disagree": 0}, "mean_difference": 4.58, "mean_absolute_difference_as_percent_of_the_mean_size": 15.0, "mean_absolute_difference_in_changes_between_members_as_percent_of_their_mean_size": 26.7}}}]}